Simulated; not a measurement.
{"material": "amorphous SiO₂/largely crystalline HfO₂ with an oxide layer of 50% Al and 50% Ti, at 3.6×10¹⁴ cations/cm²", "family": "thinner and thicker dipole layers between amorphous silica and largely crystalline hafnia", "design": {"dopant": "Al", "codopant": "Ti", "share": 50, "cations": 4}, "added_cations_1e14_per_cm2": {"Al": 1.81, "Ti": 1.81}, "method": "Learned potentials made this structure. NEP89 quenched the two films, and PET-MAD relaxed them, and then, with every mass set to 25 u, melted the middle of the stack at 5000 K, held it at 3200 K for 4.5 ps, cooled it to 1400 K in 9 ps and then to 100 K, and relaxed it. r²SCAN at 500 eV (PAW, Γ point, dipole correction) then relaxed it for up to 12 steps, towards 0.12 eV/Å. Atoms tagged 0 stayed where the potentials put them, and those tagged 2 moved as one body. The undoped stacks' and crystalline oxides' values were calculated beforehand in the DFT code, with the same PAW files. A threshold shift is the vacuum step of a blank, which is the same stack with a layer of HfO₂, less this stack's. The blank's layer has as many cations as this one. What HSE06 adds to the blank is taken from a blank with eight. No cell was tested for whether bonds still join the silica to the hafnia.", "check_against_measurements": "At this dose the method failed its check. With La, Al and Y, mean shifts from the blank were 0.165 V off, where predicting no shift gives 0.166, though the three came out in the measured order. From the stack with no layer, which wasn't the check's zero, they were 0.05 V off. The measured values were interpolated or scaled from other doses, and the other elements and quantities are unchecked at this one. Measured with Al alone, in other stacks: +40 mV for each 10¹⁴/cm² (Suarez-Segovia et al., IEEE Electron Device Letters), and +0.12 V for 0.56 nm of its oxide (Zheng et al., IEEE Transactions on Electron Devices, 2022). Measured with Ti alone, in other stacks: about +0.25 V for 1 nm of its oxide (Maeng et al., Applied Physics Letters 96, 082905, 2010).", "limits": "There is no silicon channel, gate metal or fixed charge, and the layer was put at the interface by hand. The potentials have no explicit long-range electrostatics. PET-MAD's energies favour large dipoles more than r²SCAN's do, so it probably exaggerates differences between layers. The slab's free faces can set its gap. The melt's height is fixed by an assumed volume for each oxide, which the added thickness mostly repeats.", "note": "This is one small glass. Its step scatters from glass to glass by 0.6 to 1.2 V, depending on the layer, so only the mean of many is a prediction. A state's shares are as the DFT code divides it among the atoms, and another division would give other shares.", "zero_of_the_shifts": "The blank only adds HfO₂ to HfO₂, which should shift nothing, yet its vacuum step lies 0.21 ± 0.05 V from that of the stack with no layer, for an unknown cause. So the zero of these shifts is unsure by about that much, and those from the blank were mostly more negative than the measured ones.", "threshold_shift_of_all_cells_V": {"mean": 0.027, "standard_error": 0.071, "cells": 127, "mean_from_the_stack_with_no_layer": 0.244}, "r2SCAN": {"vacuum_step_hafnia_less_silica_eV": -0.903, "slab_gap_eV": 2.842, "highest_filled_state_shares": {"O": 0.95, "Si": 0.0, "Hf": 0.05, "Al": 0.0, "Ti": 0.0}, "lowest_empty_state_shares": {"O": 0.21, "Si": 0.02, "Hf": 0.0, "Al": 0.01, "Ti": 0.76}, "threshold_shift_V": -0.468, "largest_force_left_eV_per_angstrom": 0.053, "dopants": {"Al": {"effective_coordination_number": 4.22, "oxygen_bond_angstrom": 1.78, "share_of_its_oxygens_on_Si": 0.67, "share_of_its_oxygens_on_Hf": 0.44}, "Ti": {"effective_coordination_number": 3.51, "oxygen_bond_angstrom": 1.807, "share_of_its_oxygens_on_Si": 0.88, "share_of_its_oxygens_on_Hf": 0.12}}, "Si_O_Si_bridges": 41, "oxygens_on_one_Si": 14, "O_O_bonds": 0}, "structure_from_the_learned_potentials": {"cell_angstrom": [10.5, 10.5, 28.0], "elements": "O O O O O O O O O Si O O Si Si O Si Si Si O O O O O O O Si O O O O O Si O O O O O O O O O O Si Si Si O Si O O O Si O O O Si Si O O Si Si Si O Si O Si Si O O Si O Si Si O Hf O O O O O O O Hf Hf O O O Hf Hf O Hf O O O Hf Hf O Hf O O O Hf O O O O O O Hf O O O O Hf O O Hf O Hf Hf O O O O Hf O Hf O O O O O Hf O Hf Hf O Hf Hf O Hf O Hf O O Al Al O O O O Ti O Ti O O", "tags": "10010001001010111010110111011000110111100011001000000010111011111011000022212112122111212112221111111212121121222111112212211211122222122122212211111111111", "positions_angstrom": [[4.43, 2.982, 9.05], [7.977, 2.748, 7.111], [0.426, 9.484, 7.694], [1.409, 0.3, 11.974], [2.584, 2.646, 5.984], [4.185, 0.449, 6.445], [9.515, 9.741, 5.507], [1.533, 5.639, 10.068], [2.039, 4.202, 8.01], [7.746, 1.691, 8.307], [9.283, 9.103, 18.682], [6.371, 1.012, 7.85], [3.28, 1.818, 9.307], [0.568, 9.525, 6.067], [6.626, 6.198, 14.797], [5.066, 4.413, 9.615], [1.478, 6.214, 11.562], [9.56, 9.828, 8.481], [6.686, 0.047, 10.488], [1.297, 8.131, 5.57], [8.746, 5.931, 10.353], [4.123, 0.575, 9.932], [8.597, 4.931, 5.87], [0.016, 6.034, 12.224], [7.605, 2.297, 9.822], [4.208, 5.183, 12.609], [0.085, 3.268, 6.482], [7.688, 6.364, 12.434], [4.816, 4.409, 11.265], [8.351, 9.051, 7.726], [9.152, 0.88, 8.311], [5.559, 10.349, 7.103], [5.282, 0.135, 12.951], [7.131, 7.742, 16.761], [2.138, 6.81, 7.745], [2.28, 2.324, 10.474], [9.769, 9.605, 10.049], [6.316, 2.205, 12.181], [2.627, 5.461, 12.414], [9.245, 4.48, 8.454], [2.243, 1.184, 8.136], [7.773, 6.522, 7.821], [8.987, 5.601, 11.912], [5.0, 9.104, 12.65], [9.147, 3.828, 6.945], [1.614, 5.299, 5.687], [5.107, 1.685, 13.22], [8.038, 7.598, 5.484], [1.598, 0.23, 5.734], [6.657, 4.666, 9.08], [1.607, 3.85, 6.492], [4.051, 5.562, 9.004], [10.165, 6.702, 6.85], [6.602, 9.758, 5.963], [7.296, 1.42, 11.146], [1.216, 6.734, 6.41], [5.401, 2.084, 14.737], [5.08, 6.549, 12.601], [5.26, 9.92, 9.887], [2.69, 1.112, 6.567], [6.497, 6.879, 13.323], [1.793, 7.806, 11.474], [10.05, 8.549, 14.278], [4.912, 8.828, 11.032], [2.121, 1.824, 11.995], [8.066, 5.465, 9.001], [3.534, 2.006, 12.78], [8.823, 1.184, 11.926], [8.619, 6.443, 6.448], [5.19, 9.317, 8.335], [2.451, 5.576, 8.758], [8.099, 9.102, 6.114], [5.47, 3.926, 20.699], [4.0, 7.427, 22.086], [2.704, 2.18, 22.461], [6.793, 5.776, 18.864], [5.146, 9.177, 22.512], [9.37, 5.733, 18.915], [0.907, 2.704, 12.619], [7.999, 3.928, 20.509], [6.732, 9.143, 18.87], [6.586, 5.677, 20.989], [1.336, 2.18, 20.986], [1.593, 2.089, 18.785], [9.729, 3.436, 17.826], [9.621, 7.348, 16.899], [1.337, 9.179, 20.984], [0.084, 5.538, 17.389], [10.398, 2.177, 22.513], [2.93, 0.339, 18.261], [4.053, 8.968, 18.519], [2.705, 9.182, 22.458], [2.703, 5.683, 22.46], [4.0, 0.427, 22.089], [7.858, 4.166, 18.191], [4.085, 2.3, 18.023], [2.751, 3.8, 18.39], [1.614, 0.4, 16.752], [1.627, 5.586, 18.885], [4.378, 4.704, 14.171], [5.539, 9.034, 17.147], [2.75, 7.429, 20.501], [1.568, 9.326, 18.858], [5.145, 5.676, 22.511], [9.712, 0.732, 17.54], [7.954, 5.68, 22.465], [6.877, 0.24, 16.784], [5.624, 1.862, 16.729], [0.22, 3.929, 20.699], [9.969, 9.627, 15.441], [0.221, 7.429, 20.698], [10.398, 9.178, 22.512], [9.251, 7.428, 22.091], [8.967, 7.394, 14.336], [1.516, 3.953, 16.772], [5.06, 5.42, 15.942], [6.174, 3.932, 16.748], [0.245, 9.191, 17.264], [3.999, 3.926, 22.089], [8.0, 0.428, 20.507], [8.599, 5.183, 16.47], [7.956, 2.18, 22.466], [8.001, 7.427, 20.507], [0.387, 2.149, 16.814], [4.485, 7.372, 16.498], [6.587, 2.179, 20.991], [1.132, 8.014, 14.23], [6.312, 8.48, 13.398], [1.51, 7.38, 17.048], [2.75, 0.429, 20.503], [5.472, 0.429, 20.699], [9.252, 0.427, 22.09], [0.221, 0.428, 20.695], [1.335, 5.68, 20.985], [3.047, 7.196, 18.199], [5.146, 2.177, 22.516], [6.588, 9.178, 20.989], [8.053, 0.297, 18.425], [5.474, 7.427, 20.698], [9.25, 3.928, 22.093], [7.955, 9.181, 22.464], [8.192, 7.378, 18.482], [2.747, 3.929, 20.505], [10.397, 5.679, 22.514], [10.078, 10.384, 11.525], [8.188, 6.74, 15.728], [3.545, 8.876, 13.319], [9.965, 2.403, 14.928], [8.901, 4.091, 12.544], [4.381, 0.186, 16.727], [9.713, 2.62, 13.207], [7.038, 2.183, 18.614], [1.808, 8.926, 12.854], [3.918, 5.303, 17.68], [10.102, 9.262, 12.809]]}, "structure_after_r2SCAN": {"cell_angstrom": [10.5, 10.5, 28.0], "elements": "O O O O O O O O O Si O O Si Si O Si Si Si O O O O O O O Si O O O O O Si O O O O O O O O O O Si Si Si O Si O O O Si O O O Si Si O O Si Si Si O Si O Si Si O O Si O Si Si O Hf O O O O O O O Hf Hf O O O Hf Hf O Hf O O O Hf Hf O Hf O O O Hf O O O O O O Hf O O O O Hf O O Hf O Hf Hf O O O O Hf O Hf O O O O O Hf O Hf Hf O Hf Hf O Hf O Hf O O Al Al O O O O Ti O Ti O O", "tags": "10010001001010111010110111011000110111100011001000000010111011111011000022212112122111212112221111111212121121222111112212211211122222122122212211111111111", "positions_angstrom": [[4.408, 2.972, 9.02], [7.977, 2.748, 7.111], [0.426, 9.484, 7.694], [1.303, 0.228, 11.95], [2.584, 2.646, 5.984], [4.185, 0.449, 6.445], [9.515, 9.741, 5.507], [1.463, 5.63, 10.014], [2.039, 4.202, 8.01], [7.746, 1.691, 8.307], [8.982, 8.939, 18.554], [6.371, 1.012, 7.85], [3.268, 1.81, 9.311], [0.568, 9.525, 6.067], [6.439, 6.046, 14.69], [5.056, 4.393, 9.599], [1.388, 6.153, 11.524], [9.56, 9.828, 8.481], [6.67, 0.004, 10.465], [1.297, 8.131, 5.57], [8.746, 5.986, 10.328], [4.116, 0.573, 9.933], [8.597, 4.931, 5.87], [-0.074, 6.023, 12.192], [7.579, 2.28, 9.823], [4.059, 5.068, 12.554], [0.085, 3.268, 6.482], [7.47, 6.201, 12.306], [4.75, 4.33, 11.234], [8.351, 9.051, 7.726], [9.152, 0.88, 8.311], [5.559, 10.349, 7.103], [5.349, 0.058, 12.948], [6.905, 7.641, 16.595], [2.138, 6.81, 7.745], [2.237, 2.282, 10.465], [9.74, 9.554, 10.033], [6.256, 2.161, 12.151], [2.478, 5.295, 12.348], [9.245, 4.48, 8.454], [2.243, 1.184, 8.136], [7.773, 6.522, 7.821], [8.891, 5.586, 11.887], [4.946, 9.059, 12.626], [9.147, 3.828, 6.945], [1.614, 5.299, 5.687], [5.05, 1.6, 13.176], [8.038, 7.598, 5.484], [1.598, 0.23, 5.734], [6.657, 4.666, 9.08], [1.607, 3.85, 6.492], [4.051, 5.562, 9.004], [10.165, 6.702, 6.85], [6.602, 9.758, 5.963], [7.253, 1.382, 11.13], [1.216, 6.734, 6.41], [5.257, 2.006, 14.696], [4.86, 6.476, 12.554], [5.235, 9.902, 9.884], [2.69, 1.112, 6.567], [6.308, 6.734, 13.23], [1.804, 7.725, 11.471], [9.931, 8.34, 14.16], [4.855, 8.801, 11.007], [2.044, 1.739, 11.97], [8.066, 5.465, 9.001], [3.473, 1.845, 12.724], [8.77, 1.118, 11.906], [8.619, 6.443, 6.448], [5.19, 9.317, 8.335], [2.451, 5.576, 8.758], [8.099, 9.102, 6.114], [5.138, 3.771, 20.56], [3.669, 7.272, 21.947], [2.373, 2.025, 22.322], [6.468, 5.64, 18.707], [4.815, 9.021, 22.373], [9.053, 5.552, 18.816], [0.859, 2.626, 12.629], [7.668, 3.773, 20.37], [6.427, 8.979, 18.734], [6.255, 5.521, 20.851], [1.004, 2.025, 20.847], [1.275, 1.944, 18.642], [9.419, 3.278, 17.693], [9.378, 7.163, 16.803], [1.005, 9.023, 20.845], [-0.236, 5.318, 17.285], [10.066, 2.021, 22.374], [2.649, 0.186, 18.135], [3.753, 8.828, 18.375], [2.374, 9.026, 22.32], [2.372, 5.528, 22.321], [3.668, 0.272, 21.95], [7.551, 4.008, 18.097], [3.783, 2.147, 17.929], [2.459, 3.658, 18.264], [1.347, 0.246, 16.621], [1.32, 5.442, 18.741], [4.214, 4.558, 14.098], [5.26, 8.894, 17.011], [2.418, 7.273, 20.363], [1.268, 9.185, 18.735], [4.813, 5.521, 22.373], [9.416, 0.562, 17.392], [7.623, 5.524, 22.326], [6.606, 0.082, 16.66], [5.368, 1.714, 16.676], [-0.112, 3.774, 20.561], [9.736, 9.414, 15.307], [-0.111, 7.274, 20.56], [10.067, 9.023, 22.373], [8.919, 7.273, 21.953], [8.902, 7.123, 14.206], [1.218, 3.794, 16.649], [4.86, 5.286, 15.867], [5.91, 3.78, 16.687], [-0.034, 9.026, 17.157], [3.667, 3.771, 21.951], [7.669, 0.273, 20.368], [8.288, 5.047, 16.375], [7.625, 2.025, 22.328], [7.67, 7.272, 20.368], [0.122, 1.977, 16.736], [4.253, 7.212, 16.391], [6.256, 2.023, 20.853], [1.043, 7.895, 14.157], [6.219, 8.336, 13.345], [1.28, 7.294, 16.888], [2.418, 0.274, 20.364], [5.14, 0.274, 20.561], [8.921, 0.272, 21.951], [-0.11, 0.273, 20.557], [1.004, 5.525, 20.847], [2.757, 7.049, 18.062], [4.815, 2.022, 22.377], [6.256, 9.023, 20.85], [7.767, 0.12, 18.299], [5.142, 7.272, 20.56], [8.918, 3.772, 21.954], [7.624, 9.026, 22.326], [7.896, 7.211, 18.351], [2.416, 3.774, 20.366], [10.066, 5.524, 22.375], [10.005, 10.3, 11.524], [7.986, 6.611, 15.601], [3.487, 8.9, 13.307], [9.741, 2.297, 14.831], [8.842, 4.049, 12.445], [4.113, 0.054, 16.613], [9.629, 2.57, 13.124], [6.733, 2.009, 18.497], [1.748, 8.859, 12.835], [3.616, 5.139, 17.529], [10.012, 9.087, 12.714]]}, "run_times": ["melt and quench of 2 cells with the learned potential PET-MAD, 64 runs (155 atoms): 1,878 to 4,129 s each on 4 vCPUs (AMD EPYC, Intel Xeon).", "r²SCAN relaxation, 128 runs (155 atoms): 105 to 705 s each on 16 vCPUs (AMD EPYC, Intel Xeon).", "HSE06 single point, 4 runs (155 atoms): 358 to 824 s each on 16 vCPUs (AMD EPYC, Intel Xeon)."]}